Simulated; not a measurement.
{"formula": "NaAuO2", "space_group": "Cmcm", "property": "surface energy and band edges", "of": {"face": "(1 0 0)", "termination": "NaAuO2, with NaAuO2 at 1.77 Å beneath it as cut"}, "method": {"name": "r²SCAN on a slab, with HSE06 for the band edges that are marked so", "program": "dft", "known_error": "In our tests on ten faces, ionisation energies were on average 0.4 eV off in HSE06 and 0.8 in r²SCAN, and up to 1.1 and 1.7 too low (MgO), and seven faces' affinities 0.3 and 0.4 eV off on average, and up to 0.9 and 1.2; the surface energy is untested."}, "notes": ["The band edges are the crystal's own, and leave out the face's states in the gap.", "The cut breaks 12.1 Na–O (2.52 Å) bonds per nm², for the two new faces together.", "The slab is bare and stoichiometric. A learned potential (PET-OMat) chose its cut and starting positions, from which r²SCAN relaxed it, with its middle held. A reconstruction may have been missed.", "The values leave out spin–orbit coupling.", "The remaining notes are on the crystal's structure and ground state.", "A real form can lie above another if it is made at high pressure or temperature. DFT can also misrank two forms, as r²SCAN puts rutile above anatase, and hcp Co above bcc.", "In our tests on compounds of Rh, Ir, Pd, Pt or Au with oxygen or a halogen, the gap in r²SCAN was typically 30 to 50% narrower than HSE06's, which may itself be too wide."], "values": {"surface_energy_J_per_m2": 0.29, "ionisation_energy_eV": 5.35, "electron_affinity_eV": 3.87, "ionisation_energy_hse06_eV": 6.17, "electron_affinity_hse06_eV": 3.36, "gap_at_face_eV": 0.95, "filled_surface_states_above_valence_top_eV": 0.53, "tensile_surface_stress_averaged_over_directions_N_per_m": -0.4, "outer_atoms_move_out_from_slab_middle_A": {"Na": -0.2, "O": -0.07, "Au": -0.05}}, "structure": {"cell": {"a": 3.549, "b": 11.238, "c": 5.885}, "sites": [["Na", "4c", 0, 0.2163, 0.25], ["Au", "4c", 0, 0.4967, 0.25], ["O", "8f", 0, 0.3786, 0.5069]], "relaxed_in": "r²SCAN", "starting_structure": "a calculated one from the Materials Project", "slab": {"atoms": 72, "thickness_A": 16.0, "surface_cell": {"a": 5.89, "b": 11.24, "gamma": 90.0}}}, "ground_state": {"method": "r²SCAN", "program": "dft", "energy_above_hull_meV_per_atom": 51, "magnetic_order": "none"}, "notes_on_the_results": {"notes": ["The remaining notes are on the crystal's structure and ground state.", "The crystal lies 51 meV per atom above another structure of this formula, one built by analogy with a form of NaAuSe₂, in space group P2_1/c."]}, "run_times": {"this_property": ["The learned potential PET-OMat, first guess at the structure, which DFT may not use (8 atoms): 14 s on 4 vCPUs (Intel Xeon).", "The learned potential PET-OMat, screening and relaxations of candidate slabs, 3 runs (at most 128 atoms): from 46 s (1 face) to 7.0 min (13 faces) on 16 vCPUs (AMD EPYC), summing to 8.7 min.", "r²SCAN relaxation in a fixed cell, 6 runs (cell with vacuum): from 7 s (24 atoms, 15 k-points, 4 steps) to 42 s (72 atoms, 6 k-points, 4 steps) on 16 vCPUs (Intel Xeon), summing to 2.2 min.", "r²SCAN single point, 10 runs: from 7 s (8 atoms, 128 k-points) to 1.7 min (48 atoms, 8 k-points, cell with vacuum) on 4 vCPUs (Intel Xeon), summing to 8.5 min.", "r²SCAN single point, 2 runs (cell with vacuum): 30 s (72 atoms, 8 k-points) and 36 s (48 atoms, 16 k-points) on 16 vCPUs (Intel Xeon).", "r²SCAN single point with band energies, 3 runs (cell with vacuum): from 32 s (32 atoms, 24 k-points, bands at 37 k-points) to 83 s (72 atoms, 8 k-points, bands at 18 k-points) on 16 vCPUs (Intel Xeon), summing to 2.9 min.", "r²SCAN single point with band energies, 2 runs (8 atoms, bands at 1 k-point): 11 s (72 k-points) and 14 s (144 k-points) on 4 vCPUs (Intel Xeon).", "HSE06 single point with band energies (8 atoms, 144 k-points, bands at 2 k-points): 14 s on 16 vCPUs (Intel Xeon).", "HSE06 single point, 3 runs (cell with vacuum): from 34 s (24 atoms, 12 k-points) to 2.4 min (48 atoms, 6 k-points) on 16 vCPUs (Intel Xeon), summing to 3.9 min.", "Together these used 5.7 vCPU-hours.", "These runs were for 3 cuts of its faces together."]}}